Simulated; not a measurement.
{"formula": "Y2Se3", "space_group": "Fddd", "property": "lattice thermal conductivity", "of": {"temperature_K": 600}, "method": {"name": "the phonons' Boltzmann equation with three-phonon, four-phonon and isotope scattering, and wave-like tunnelling between branches, on forces from r²SCAN+rVV10", "program": "The DFT code, phono3py 4.13 and FourPhonon 1.3, with our own scripts for the force constants", "known_error": "In our test of r²SCAN near 300 K on 44 crystals that are bonded in three dimensions, it lay typically 13% above single crystals' measured values and 50% above polycrystals', and one in ten was off by a factor of 2."}, "notes": ["The conductivity is a mean over directions, for the perfect lattice as it is at 0 K, whether or not that survives to this temperature.", "The force constants were fitted to the forces in 70 randomly displaced supercells, with Born charges found by perturbation theory with r²SCAN.", "The strongest bonds set the cubic forces' share, which says little of a loosely held atom.", "The carriers' medians are weighted by the heat that each mode carries, and that of the free path needn't be the product of the other two. These medians follow whichever modes still carry the heat, so more scattering can raise them.", "Branches are counted from the lowest at each wavevector.", "The phonons' mesh has 300 wavevectors, and a listed mode's share of the heat is that of all its equivalent wavevectors together. The modes nearest Γ also stand for the longer waves that the mesh misses, so their shares, and those of the lowest frequencies, depend on the mesh.", "Tunnelling between branches is in the conductivity, and is left out of the shares of the heat and of the medians.", "An element's sites are numbered in the order in which the structure lists them.", "Wavevectors q are in the reciprocal axes of the conventional cell.", "The remaining notes are on the crystal's structure and ground state.", "The gap in r²SCAN+rVV10 is typically 20 to 30% too narrow, by our tests."], "values": {"conductivity_W_per_m_K": 1.8, "conductivity_by_axis_W_per_m_K": {"a": 1.9, "b": 1.8, "c": 1.8}, "isotopically_pure_conductivity_W_per_m_K": 1.8, "conductivity_in_100_nm_grains_W_per_m_K": 1.3, "conductivity_by_axis_within_one_100_nm_grain_W_per_m_K": {"a": 1.4, "b": 1.3, "c": 1.4}, "frequency_below_which_heat_is_carried_in_100_nm_grains_cm-1": {"50%": 44, "90%": 114}, "percent_of_heat_by_the_lowest_three_branches_in_100_nm_grains": 56, "lattice_thermal_diffusivity_mm2_per_s": 1.3, "isochoric_heat_capacity_MJ_per_m3_K": 1.43, "heat_carriers": {"median_free_path_nm": 28, "median_speed_km_per_s": 2.1, "median_lifetime_ps": 11, "percent_of_heat_capacity_that_carries_half_the_heat": 0.77}, "frequency_below_which_heat_is_carried_cm-1": {"50%": 38, "90%": 99}, "percent_of_heat_by_frequency_cm-1": {"0 to 20": 14, "20 to 40": 42, "40 to 60": 21, "60 to 80": 8, "80 to 100": 6, "100 to 120": 3, "120 to 140": 1, "over 140": 5}, "percent_of_heat_by_branch": {"1": 27, "2": 20, "3": 19, "4": 7, "5": 6, "6": 2, "7 to 60": 18}, "modes_that_carry_the_most_heat": [{"branch": 2, "at": "q = (0, 1/5, 0)", "equivalent_wavevectors": 2, "frequency_cm-1": 13, "speed_km_per_s": 2.2, "lifetime_ps": 140, "percent_of_heat": 3.5}, {"branch": 1, "at": "q = (1/5, 0, 1/3)", "equivalent_wavevectors": 4, "frequency_cm-1": 21, "speed_km_per_s": 2.1, "lifetime_ps": 64, "percent_of_heat": 3.2}, {"branch": 1, "at": "q = (1/5, 0, 0)", "equivalent_wavevectors": 2, "frequency_cm-1": 19, "speed_km_per_s": 2.2, "lifetime_ps": 87, "percent_of_heat": 3.1}, {"branch": 1, "at": "q = (0, 1/5, 0)", "equivalent_wavevectors": 2, "frequency_cm-1": 13, "speed_km_per_s": 2.1, "lifetime_ps": 110, "percent_of_heat": 2.5}, {"branch": 3, "at": "q = (0, 0, 1/3)", "equivalent_wavevectors": 2, "frequency_cm-1": 20, "speed_km_per_s": 4.4, "lifetime_ps": 37, "percent_of_heat": 2.4}, {"branch": 3, "at": "q = (1/5, 1/5, 0)", "equivalent_wavevectors": 4, "frequency_cm-1": 38, "speed_km_per_s": 3.4, "lifetime_ps": 20, "percent_of_heat": 2.4}, {"branch": 3, "at": "q = (1/5, 1/5, 1/3)", "equivalent_wavevectors": 8, "frequency_cm-1": 43, "speed_km_per_s": 3.5, "lifetime_ps": 11, "percent_of_heat": 2.4}, {"branch": 3, "at": "q = (1/5, 0, 0)", "equivalent_wavevectors": 2, "frequency_cm-1": 30, "speed_km_per_s": 3.4, "lifetime_ps": 27, "percent_of_heat": 2.4}], "heat_capacity_weighted_anharmonic_linewidth_percent_of_frequency": 2.2, "cubic_forces_at_classical_thermal_displacements_percent_of_harmonic": 25, "four_phonon_percent_of_heat_carrying_phonons_scattering": 8, "tunnelling_percent_of_conductivity": 14}, "structure": {"origin_choice": 2, "cell": {"a": 8.176, "b": 11.46, "c": 24.404}, "sites": [["Y", "16g", 0.125, 0.125, 0.0409], ["Y", "16g", 0.125, 0.125, 0.3779], ["Se", "16e", 0.368, 0.125, 0.125], ["Se", "32h", 0.1178, 0.3729, 0.2063]], "relaxed_in": "r²SCAN+rVV10", "starting_structure": "a calculated one from the Materials Project"}, "ground_state": {"method": "r²SCAN+rVV10", "program": "dft", "energy_above_hull_meV_per_atom": 0, "magnetic_order": "none"}, "notes_on_the_results": {"notes": ["The conductivity would be 8% higher without four-phonon scattering, and 5% higher in the relaxation-time approximation.", "Our own correction for the longest sound waves, which phono3py's mesh samples poorly, gives 13% of the conductivity.", "The grains' walls are taken to scatter every phonon. The conductivity in grains includes 0.27 W/(m K) of tunnelling, which was calculated again with the walls' scattering added to the modes' widths. The values by axis within one grain include tunnelling.", "Tunnelling isn't calculated again for the mean values without four-phonon scattering and with one isotope of each element, but is held at 0.26 W/(m K).", "By the fitted force constants, the lowest optical mode at Γ is 44 cm⁻¹, moving the atoms mostly along b, with 52% of its kinetic energy on Y (35% on Y2 and 17% on Y1) and 48% on Se (25% on Se1 and 23% on Se2); and the lowest mode of the waves that double the cell, at the zone-boundary point q = (0, 0, 1), is 28 cm⁻¹, moving the atoms mostly along b, with 55% of its kinetic energy on Se (34% on Se2 and 21% on Se1) and 45% on Y (25% on Y2 and 20% on Y1). Under 40 cm⁻¹ the fit can be off by tens of cm⁻¹, and can hide a weak instability. A mode can be low because its atoms are heavy, so these shares needn't show which atom is held most loosely.", "A separate calculation of its harmonic spectrum, by frozen waves, found no imaginary mode at its own wavevectors."]}, "run_times": {"this_property": ["Drawing of randomly displaced supercells: 2 s on 4 vCPUs (AMD EPYC).", "r²SCAN+rVV10 single point, 74 runs: from 16 s (80 atoms, 2 k-points) to 80 s (100 atoms, 2×2×2 k-mesh) on 16 vCPUs (AMD EPYC), summing to 46 min.", "r²SCAN DFPT permittivity and Born charges with their ground state (20 atoms, 32 k-points, further k-points of its own for the field's response): 87 s on 16 vCPUs (AMD EPYC).", "phono3py and FourPhonon, phonon Boltzmann transport with three-phonon scattering and randomly sampled four-phonon processes, after a fit of force constants to given forces (20 atoms, 300 three-phonon q-points): 3.0 min on 16 vCPUs (Intel Xeon).", "Together these used 13 vCPU-hours."]}}